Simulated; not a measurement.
{"formula": "K2TiHF7", "space_group": "P2_1/m", "property": "spin–orbit splittings at the band edges", "method": {"name": "r²SCAN with spin–orbit coupling", "program": "dft", "known_error": "In our tests on 11 semiconductors with no atom heavier than tellurium, r²SCAN's split-off energies were typically 5% under the measured ones (in Carrier and Wei, arXiv:cond-mat/0403409), while its gaps are usually too narrow, and its spin splittings have had only one test against measurement (Sakano et al., arXiv:1205.3005)."}, "notes": ["The bands, and so the gap, were made self-consistent with spin–orbit coupling, with no atom moved.", "The crystal has an inversion, which with time reversal keeps every level twofold, so no band's spins are split.", "Coordinates of k are in the reciprocal axes of the conventional cell.", "The remaining notes are on the crystal's structure and ground state.", "The gap of a halide in r²SCAN is typically 25 to 35% too narrow, by our tests."], "structure": {"cell": {"a": 6.247, "b": 5.897, "c": 8.795, "beta": 99.77}, "sites": [["K", "2e", 0.1785, 0.25, 0.166], ["K", "2e", 0.7658, 0.25, 0.5098], ["Ti", "2e", 0.3046, 0.25, 0.7137], ["H", "2e", 0.656, 0.25, 0.957], ["F", "2e", 0.2138, 0.25, 0.4993], ["F", "2e", 0.4091, 0.25, 0.93], ["F", "2e", 0.8097, 0.25, 0.9565], ["F", "4f", 0.0989, 0.027, 0.727], ["F", "4f", 0.4908, 0.5267, 0.312]], "relaxed_in": "r²SCAN", "starting_structure": "a calculated one from the Materials Project"}, "values": {"r²SCAN_gap_without_the_coupling_eV": 5.54, "r²SCAN_gap_with_the_coupling_eV": 5.53, "valence_top_at": "zone-boundary point k = (0, 0, 0.5)", "conduction_bottom_at": "near k = (0.25, 0, 0.33)", "valence_spin_splitting_meV": 0, "valence_spin_splitting_coefficient_α_eV_Å": 0, "conduction_spin_splitting_meV": 0, "conduction_spin_splitting_coefficient_α_eV_Å": 0}, "ground_state": {"method": "r²SCAN", "program": "dft", "energy_above_hull_meV_per_atom": 0, "magnetic_order": "none"}, "notes_on_the_results": {"notes": ["Without the coupling, neither edge is a threefold level that lies clear of the other bands, so no split-off energy is given."]}, "run_times": {"this_property": ["r²SCAN+SOC single point with band energies (22 atoms, 36 k-points, with a search for the band edges over many further k-points): 15 s on 16 vCPUs (AMD EPYC)."]}}